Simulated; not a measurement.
{"formula": "MgMnCrS4", "space_group": "C2/c", "property": "altermagnetism and spin splitting", "method": {"name": "r²SCAN", "program": "dft", "known_error": "Its classing of a given order agreed with a second analysis for all 137 antiferromagnets in our tests, and r²SCAN overstated the largest splitting by 40% in the one metal that we set against photoemission (Yang et al., arXiv:2405.12575)."}, "notes": ["These values belong to the calculated collinear order, which may well not be the real one, and another order would have others.", "In the calculated order, spins are opposed in all of the Cr–Mn pairs at 3.55 Å and in all of the Cr–Cr pairs at 3.60 Å. The real crystal's pattern can be another.", "The remaining notes are on the crystal's structure and ground state.", "r²SCAN can choose the wrong magnetic order, or give one to a crystal that really has none."], "caution": "The crystal's structure or ground state is in some doubt; see the notes after the results.", "values": {"is_altermagnet": true, "largest_spin_moment_within_a_sphere_μB": 3.66, "wave_type": "d", "mean_splitting_in_the_top_1_eV_of_filled_states_eV": 0.072, "mean_splitting_in_the_bottom_1_eV_of_empty_states_eV": 0.052, "largest_splitting_in_those_filled_states_eV": 0.293, "is_clearly_below_other_sorts_of_order": null, "best_other_order_less_best_altermagnet_meV_per_magnetic_atom": 3.7}, "structure": {"cell": {"a": 9.916, "b": 10.181, "c": 7.207, "beta": 132.79}, "sites": [["Mg", "4e", 0, 0.378, 0.25], ["Mn", "4c", 0.25, 0.25, 0], ["Cr", "4a", 0, 0, 0], ["S", "8f", 0.0087, 0.2366, 0.99], ["S", "8f", 0.224, 0.0123, 0.9604]], "relaxed_in": "r²SCAN", "starting_structure": "a calculated one from the Materials Project"}, "ground_state": {"method": "r²SCAN", "program": "dft", "energy_above_hull_meV_per_atom": 46, "magnetic_order": "antiferromagnetic"}, "notes_on_the_results": {"notes": ["It is an altermagnet, of d-wave type. No translation or inversion takes one spin's atoms to the other's, but a twofold rotation does. So the two spins' bands are split, with a sign that changes across two surfaces through Γ. Of the orders that were searched, the best that isn't an altermagnet lies 3.7 meV per Mn or Cr atom higher. An order that alternates from cell to cell is no altermagnet. For each of the 5 distinct ways to double the cell, the one that is most like this order was also run, with no atom moved from this order's own relaxed structure. The lowest of those, which alternates across the (1 1 −1) planes, lies 3.7 meV per Mn or Cr atom higher. The energy that is given for the best other order counts the lowest of the doubled cells too.", "The splittings leave out spin–orbit coupling, and are between each band and the same band of the other spin at its k-point. A mean splitting is over a mesh of 251 k-points that is skewed to keep off the planes where symmetry allows no splitting. The largest splitting found in the top 1 eV of the filled states is 0.29 eV, between −0.54 and −0.25 eV from the valence top, at the zone-boundary point k = (0.5, 0.5, −0.5). Bands are paired in order of energy, which understates a splitting where they cross. Here k is in the reciprocal axes of the conventional cell.", "Its class and wave type belong to the distorted crystal, and can be others in space group Imma, with which the relaxation began.", "The remaining notes are on the crystal's structure and ground state.", "The crystal's relaxation began in space group Imma with 14 atoms in the primitive cell, and didn't keep that symmetry.", "Against the structure on which the magnetic orders were first compared, the lowest one's relaxation strains the crystal by up to 4.0% and shifts atoms by up to 0.11 Å.", "Calculated moments can open a gap as narrow as this crystal's in one that is really a metal, as r²SCAN's do in TaSe₂, though a real gap may also be wider."]}, "run_times": {"this_property": ["r²SCAN single point with band energies (14 atoms, 144 k-points, bands at 125 k-points, spin-polarised): 24 s on 16 vCPUs (AMD EPYC).", "r²SCAN single point, 6 runs (spin-polarised): from 12 s (14 atoms, 4×4×4 k-mesh) to 25 s (28 atoms, 32 k-points) on 16 vCPUs (AMD EPYC), summing to 1.9 min.", "Together these used 37 vCPU-minutes."]}}